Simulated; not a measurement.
{"formula": "AlMoO3", "space_group": "P2_1/m", "property": "shifts of the vibrations at Γ with pressure", "method": {"name": "harmonic modes at Γ, from force constants by displacements in r²SCAN+U, in cells with 2% less and more volume, with the shape and atoms relaxed, in the same magnetic order", "program": "Our DFT code, with our own scripts for the modes and their slopes", "known_error": "We haven't tested a magnet's slopes against measurement, but in 14 insulators without moments, half of 62 measured slopes, all under 10 cm⁻¹ per GPa, were met within 0.4."}, "notes": ["A Grüneisen parameter is −d ln ν/d ln V, and a slope is that times the frequency over the bulk modulus, both at zero pressure and 0 K.", "In our tests, two codes' Grüneisen parameters differed by up to 0.15 for lines above 170 cm⁻¹, and mostly by up to 0.4 for those from 90 to 150, and none under 90 was compared. For a line near 90 cm⁻¹ that pressure softens fast, they were −5.9 and −4.4.", "Polar modes are taken at their transverse frequencies.", "The cell's angles change too, so the axes' changes needn't add up to the volume's.", "The remaining notes are on the crystal's structure and ground state.", "In r²SCAN+U, our DFT code puts Mo₂O₃, of which our lists have no measured sample, 0.2 eV per Mo below a mixture of Mo and MoO₂, with the metal at its fitted energy. VASP, whose U acts on other orbitals, puts it 0.1 eV above. So the energy of a reaction in which trivalent Mo changes its valence is unsure by a few tenths of an eV per Mo, which can bear on the energy above the hull.", "The gap in r²SCAN+U may be too narrow, but a U on Mo or W can also open a gap in a crystal that is really a metal.", "r²SCAN+U can choose the wrong magnetic order, or give one to a crystal that really has none."], "caution": "The crystal's structure or ground state is in some doubt; see the notes after the results.", "values": {"highest_mode_slope_cm-1_per_GPa": 5.5, "highest_mode_gruneisen_parameter": 0.76, "least_gruneisen_parameter_of_modes_from_50_cm-1": -0.21, "modes": [{"frequency_cm-1": 99, "symmetry": "Ag", "allowed_in": "Raman", "gruneisen_parameter": 1.3, "slope_cm-1_per_GPa": 1.2, "kinetic_energy_and_motion": "Mo 59%, O 29%"}, {"frequency_cm-1": 125, "symmetry": "Bg", "allowed_in": "Raman", "gruneisen_parameter": -0.2, "slope_cm-1_per_GPa": -0.2, "kinetic_energy_and_motion": "Mo 77%, O 20%"}, {"frequency_cm-1": 181, "symmetry": "Ag", "allowed_in": "Raman", "gruneisen_parameter": 0.21, "slope_cm-1_per_GPa": 0.3, "kinetic_energy_and_motion": "Mo 73%, O 26%"}, {"frequency_cm-1": 241, "symmetry": "Au", "allowed_in": "infrared", "gruneisen_parameter": 0.31, "slope_cm-1_per_GPa": 0.7, "kinetic_energy_and_motion": "Al 50%, Mo 27%, O 23%"}, {"frequency_cm-1": 260, "symmetry": "Bu", "allowed_in": "infrared", "gruneisen_parameter": 1.42, "slope_cm-1_per_GPa": 3.2, "kinetic_energy_and_motion": "O 63%, Mo 24%"}, {"frequency_cm-1": 273, "symmetry": "Ag", "allowed_in": "Raman", "gruneisen_parameter": 1.06, "slope_cm-1_per_GPa": 2.5, "kinetic_energy_and_motion": "O 57%, Mo 39%"}, {"frequency_cm-1": 281, "symmetry": "Bu", "allowed_in": "infrared", "gruneisen_parameter": -0.21, "slope_cm-1_per_GPa": -0.5, "kinetic_energy_and_motion": "O 60%, Al 28%"}, {"frequency_cm-1": 335, "symmetry": "Bg", "allowed_in": "Raman", "gruneisen_parameter": 0.57, "slope_cm-1_per_GPa": 1.7, "kinetic_energy_and_motion": "Al 73%, O 18%"}, {"frequency_cm-1": 335, "symmetry": "Ag", "allowed_in": "Raman", "gruneisen_parameter": 1.38, "slope_cm-1_per_GPa": 4.0, "kinetic_energy_and_motion": "O 65%, Al 30%"}, {"frequency_cm-1": 356, "symmetry": "Bu", "allowed_in": "infrared", "gruneisen_parameter": 2.03, "slope_cm-1_per_GPa": 6.3, "kinetic_energy_and_motion": "O 50%, Mo 30%, Al 21%"}, {"frequency_cm-1": 386, "symmetry": "Ag", "allowed_in": "Raman", "gruneisen_parameter": 0.51, "slope_cm-1_per_GPa": 1.7, "kinetic_energy_and_motion": "O 64%, Al 35%"}, {"frequency_cm-1": 442, "symmetry": "Ag", "allowed_in": "Raman", "gruneisen_parameter": 0.83, "slope_cm-1_per_GPa": 3.2, "kinetic_energy_and_motion": "O 45%, Al 35%, Mo 21%"}, {"frequency_cm-1": 446, "symmetry": "Au", "allowed_in": "infrared", "gruneisen_parameter": 0.32, "slope_cm-1_per_GPa": 1.2, "kinetic_energy_and_motion": "O 85%"}, {"frequency_cm-1": 447, "symmetry": "Bg", "allowed_in": "Raman", "gruneisen_parameter": 0.39, "slope_cm-1_per_GPa": 1.5, "kinetic_energy_and_motion": "O 81%"}, {"frequency_cm-1": 460, "symmetry": "Bu", "allowed_in": "infrared", "gruneisen_parameter": 0.38, "slope_cm-1_per_GPa": 1.5, "kinetic_energy_and_motion": "O 85%"}, {"frequency_cm-1": 465, "symmetry": "Au", "allowed_in": "infrared", "gruneisen_parameter": 1.05, "slope_cm-1_per_GPa": 4.2, "kinetic_energy_and_motion": "O 95%"}, {"frequency_cm-1": 472, "symmetry": "Bg", "allowed_in": "Raman", "gruneisen_parameter": 1.04, "slope_cm-1_per_GPa": 4.3, "kinetic_energy_and_motion": "O 94%"}, {"frequency_cm-1": 486, "symmetry": "Bu", "allowed_in": "infrared", "gruneisen_parameter": 1.59, "slope_cm-1_per_GPa": 6.7, "kinetic_energy_and_motion": "O 54%, Al 43%; stretches Al–O"}, {"frequency_cm-1": 508, "symmetry": "Ag", "allowed_in": "Raman", "gruneisen_parameter": 0.42, "slope_cm-1_per_GPa": 1.9, "kinetic_energy_and_motion": "O 58%, Al 41%"}, {"frequency_cm-1": 565, "symmetry": "Bu", "allowed_in": "infrared", "gruneisen_parameter": 0.41, "slope_cm-1_per_GPa": 2.0, "kinetic_energy_and_motion": "O 61%, Al 37%"}, {"frequency_cm-1": 609, "symmetry": "Au", "allowed_in": "infrared", "gruneisen_parameter": 1.32, "slope_cm-1_per_GPa": 7.0, "kinetic_energy_and_motion": "O 69%, Al 31%; stretches Al–O"}, {"frequency_cm-1": 629, "symmetry": "Ag", "allowed_in": "Raman", "gruneisen_parameter": 1.36, "slope_cm-1_per_GPa": 7.5, "kinetic_energy_and_motion": "O 84%, Al 16%; stretches Al–O"}, {"frequency_cm-1": 669, "symmetry": "Ag", "allowed_in": "Raman", "gruneisen_parameter": 1.11, "slope_cm-1_per_GPa": 6.5, "kinetic_energy_and_motion": "O 98%; stretches Al–O"}, {"frequency_cm-1": 680, "symmetry": "Bu", "allowed_in": "infrared", "gruneisen_parameter": 0.86, "slope_cm-1_per_GPa": 5.1, "kinetic_energy_and_motion": "O 96%; stretches Al–O"}, {"frequency_cm-1": 694, "symmetry": "Bg", "allowed_in": "Raman", "gruneisen_parameter": 1.18, "slope_cm-1_per_GPa": 7.1, "kinetic_energy_and_motion": "O 87%; stretches Al–O"}, {"frequency_cm-1": 796, "symmetry": "Bu", "allowed_in": "infrared", "gruneisen_parameter": 0.8, "slope_cm-1_per_GPa": 5.5, "kinetic_energy_and_motion": "O 75%, Al 25%; stretches Al–O"}, {"frequency_cm-1": 828, "symmetry": "Ag", "allowed_in": "Raman", "gruneisen_parameter": 0.76, "slope_cm-1_per_GPa": 5.5, "kinetic_energy_and_motion": "O 75%, Al 24%; stretches Al–O"}], "bulk_modulus_GPa": 115, "percent_change_of_axes_for_1_percent_of_volume": {"a": 0.35, "b": 0.14, "c": 0.61}}, "structure": {"cell": {"a": 5.122, "b": 3.305, "c": 7.214, "beta": 102.64}, "sites": [["Al", "2e", -0.0018, 0.25, 0.1674], ["Mo", "2e", 0.5034, 0.25, 0.6748], ["O", "2e", 0.261, 0.25, 0.391], ["O", "2e", 0.6933, 0.25, 0.2356], ["O", "2e", 0.8741, 0.25, 0.891]], "relaxed_in": "r²SCAN+U (U = 2.7 eV on Mo)", "starting_structure": "a calculated one from the Alexandria database"}, "ground_state": {"method": "r²SCAN+U", "program": "our DFT code", "energy_above_hull_meV_per_atom": 89, "magnetic_order": "antiferromagnetic"}, "notes_on_the_results": {"notes": ["A separate calculation of its harmonic spectrum, by frozen waves, found no imaginary mode at its own wavevectors.", "The remaining notes are on the crystal's structure and ground state.", "A U works against bonds between atoms of Mo or W, and favours moments in their place. In this crystal, atoms of Mo or W have moments, and their polyhedra share edges or faces. Not all such neighbours really bond. But if these do, their moments, their couplings and the gap may be false, and a form with shorter bonds may be more stable. An oxide may also seem much more stable than it is: of 36 with such moments, the U lowered the energy above the hull in 28, and by over 100 meV per atom in 11."]}, "run_times": {"this_property": ["Our DFT code, r²SCAN+U relaxation in a fixed cell, 7 runs (20 atoms, 168 k-points, spin-polarised): from 15 s (2 steps) to 31 s (5 steps) on 16 vCPUs (AMD EPYC), summing to 2.8 min.", "Our DFT code, r²SCAN+U finite-difference Γ-point phonons with their ground state, 3 runs (20 atoms, 48 k-points, spin-polarised): 84 s to 2.8 min each on 16 vCPUs, summing to 5.8 min.", "Together these used 2.3 vCPU-hours."]}}